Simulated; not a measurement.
{"formula": "MgAl2O4", "space_group": "Fd-3m", "property": "point defect", "of": {"defect": "Al on Mg's site"}, "method": {"name": "r²SCAN supercell at one k-point, searched from several starting structures in PBEsol, corrected for its size, and set against HSE06's band edges, with the energies of the states that are stable or nearly so from a larger supercell of 182 atoms", "program": "VASP 6.6.1, with our DFT code for the band edges and the permittivity, and pydefect 0.10.1 for the correction", "known_error": "This sort of defect wasn't checked systematically, but donors' levels deeper than 0.1 eV were 0.4 eV from measured ones on average, and anion vacancies' 0.6 eV; formation energies were 0.5 eV off for Schottky and Frenkel pairs, nearly all in halides, and a like calculation of neutral oxygen vacancies was 0.8 eV off; those tests had no larger supercell."}, "notes": ["Charges from +1 to −1 were calculated, in a supercell of 84 atoms whose images lie 9.9 Å apart. There, at one mean-value k-point, away from Γ, VASP relaxed seven defect structures with PBEsol, and then, with r²SCAN, the best at each charge that the defect held. A relaxation stops, often at its first step in the second functional, once it is predicted to gain under 4 meV more in the first or 8 meV in the second, and that gain is counted. One that runs out of steps may have up to 50 meV left. The size correction (after Kumagai and Oba) uses a static permittivity of 7.9.", "A DX centre isn't ruled out, since the search has missed that deep state of charge −1 in other such donors. Only the nearest neighbours are listed, so longer bonds may be left out. HSE06 often makes so wide a gap too narrow, by a few tenths of an eV or, in the widest, by over 2 eV, so levels may lie further from one edge or both than is given, and one just inside the true gap may be missed. The edges' error also passes into the formation energies of charged states, and of those with a shallow or localised carrier.", "The remaining notes are on the crystal's structure and ground state.", "The gap in r²SCAN is typically 20 to 30% too narrow, by our tests."], "structure": {"origin_choice": 2, "cell": {"a": 8.085}, "sites": [["Mg", "8a", 0.125, 0.125, 0.125], ["Al", "16d", 0.5, 0.5, 0.5], ["O", "32e", 0.2636, 0.2636, 0.2636]], "relaxed_in": "r²SCAN", "starting_structure": "a measured one from the Crystallography Open Database"}, "values": {"host_band_gap_eV": 7.18, "stable_charges": [1, 0], "further_charges_may_be_stable": true, "transition_levels": [{"charges": "+1/0", "above_valence_band_eV": 7.09, "below_conduction_band_eV": 0.09, "kind": "shallow donor"}], "formation_energy_with_fermi_level_at_valence_band_top_eV": {"+1": -5.08, "0": 2.01}, "formation_energy_with_fermi_level_in_mid_gap_eV": -1.49, "growth_for_these_energies": {"favours_the_defect": "most", "chemical_potentials_from_elements_at_0_K_eV": {"Al": 0.0, "Mg": -0.72}, "in_equilibrium_with": ["elemental Al", "solid Al₂O₃ from the Materials Project"]}, "opposite_growth": {"chemical_potentials_from_elements_at_0_K_eV": {"Al": -6.77, "Mg": -4.85}, "in_equilibrium_with": ["O₂ gas at 1000 K and 1 bar", "solid MgO from the Materials Project"], "adds_to_formation_energy_eV": 2.64}}, "ground_state": {"method": "r²SCAN", "program": "our DFT code", "energy_above_hull_meV_per_atom": 0, "magnetic_order": "none"}, "notes_on_the_results": {"notes": ["Aligned by the mean electrostatic potential, HSE06's valence-band top lies 0.86 eV below r²SCAN's, and its conduction-band bottom 0.11 eV above r²SCAN's, whose gap is 6.20 eV with the supercell's settings. Unless it is said below, a deep level stays put while those edges move, so its depth changes by that edge's shift.", "With r²SCAN, VASP also relaxed the states that are stable or nearly so in a larger supercell, of 182 atoms whose images lie 12.8 Å apart, and corrected them likewise. That changed their energies by −0.02 eV at +1. The results include those changes, while the structures and any other state's energy are the first cell's. Counting from the valence-band top, the first cell alone gave (+1/0) shallow, about 0.086 eV from the conduction-band bottom by a hydrogen-like model.", "The level (+1/0) is shallow: no deeper state of its electron was found by a search that began in PBEsol, and a hydrogen-like model with a calculated band mass of 0.4 free-electron masses binds it by roughly 0.086 eV.", "At a charge of +1, it has 4 O at 1.81 Å, where Mg had 4 O at 1.94 Å.", "O₂ is taken as no richer than at 1000 K and 1 bar, and all else is at 0 K. With the Fermi level less than 5.08 eV above the valence-band top its energy is below zero, so it would form until it had pushed the Fermi level back."]}, "run_times": {"this_property": ["Our DFT code, r²SCAN single point (14 atoms, 4×4×4 k-mesh): 5 s on 4 vCPUs (AMD EPYC).", "Our DFT code, HSE06 single point with band energies (14 atoms, 4×4×4 k-mesh, bands at 1 k-point): 14 s on 16 vCPUs (AMD EPYC).", "Our DFT code, r²SCAN single point with band energies (14 atoms, 5×5×5 k-mesh, bands at 4 k-points): 4 s on 4 vCPUs (AMD EPYC).", "Our DFT code, r²SCAN DFPT Γ-point phonons, permittivity and Born charges with their ground state (14 atoms, 4×4×4 k-mesh, 4×4×4 k-mesh for the density and further k-points of its own for the field's response): 30 s on 4 vCPUs (AMD EPYC).", "pydefect, finite-size charge corrections, 10 runs: 1 to 3 s each on 4 vCPUs (AMD EPYC), summing to 21 s.", "Its runs, timed or not, include those on the perfect crystal, and any on an element, but not those behind its hull of competing phases."]}}